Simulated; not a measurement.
{"formula": "CrCm6Si2S14", "space_group": "P3", "property": "relaxed structure and formation energy", "method": {"name": "r²SCAN", "program": "dft", "known_error": "On compounds of Pa to Cm in our tests, with or without rVV10, it missed over 50 measured formation enthalpies by 0.07 to 0.08 eV per atom and 147 volumes by 2.2% on average."}, "notes": ["DFT took every step of the relaxation. No distortion of lower symmetry was looked for, except any that an order of spins or orbitals brings, so the crystal may be unstable against one.", "The values with spin–orbit coupling rest on a further run, with no atom moved and the spins started along c. All the others leave it out. With Pa to Cm we haven't tested the coupling's effect on the formation energy against measurement, and it can differ much between functionals and between programs.", "The hull is built from a list of measured and predicted phases of these elements, in the same method. Most of those were relaxed by a learned potential and then loosely by DFT, which in a few left the potential's cell as it was.", "In our tests the cohesive energies of 22 transition metals missed by 0.4 eV per atom on average, and a compound carries its elements' errors in proportion.", "In our tests the cohesive energies of Th to Cm missed by up to 1 eV per atom.", "The density takes Cm's mass number as 247.", "A label such as Cm1 counts that element's sites, in the structure's order.", "Our list of phases has no other structure of this formula, so none was compared.", "Nearly all the compounds of Cm from which the hull is built are copies of like elements' compounds, so a missing competing phase is likelier than usual.", "Curium has no stable isotope, so this crystal is radioactive.", "Its gap is called direct or indirect in the zone of the magnetic cell, which is twice as large as the crystal's primitive cell and folds its bands.", "r²SCAN can choose the wrong magnetic order, or give one to a crystal that really has none."], "caution": "Some of these results are doubtful; see the notes after them.", "values": {"formation_energy_eV_per_atom": -1.795, "energy_above_hull_meV_per_atom": 0, "cohesive_energy_eV_per_atom": 5.14, "band_gap_eV": 0.46, "gap_is_direct": false, "least_direct_gap_eV": 0.48, "density_g_per_cm3": 6.8, "volume_Å3_per_atom": 21.65, "magnetic_order": "antiferromagnetic", "kind_of_order_is_decided_in_this_method": true, "net_moment_μB_per_formula_unit": 0.0, "formation_energy_with_spin_orbit_eV_per_atom": -1.776, "band_gap_with_spin_orbit_eV": 0.45, "dimensions_of_bonding": 3, "is_polar": true, "nearest_neighbours_Å": {"Si–S": 2.09, "Cr–S": 2.55, "Cm–S": 2.78}, "neighbours": {"Cr": "6 S at 2.55 Å [CrS₆ octahedron, angles 85 to 94°]", "Cm1 and Cm2": "8 S at 2.78 to 3.18 Å", "Si1 and Si2": "4 S at 2.09 to 2.14 Å [SiS₄ tetrahedron, angles 106 to 113°]", "S1, S2, S4 and S6": "1 Si at 2.09 to 2.14 Å and 3 Cm at 2.85 to 3.03 Å", "S3 and S5": "1 Cr at 2.55 Å and 4 Cm at 2.78 to 3.18 Å"}, "shortest_distances_of_other_pairs_Å": {"Cr–Cm": 3.42, "Cm–Si": 3.61}, "lowest_mixture_of_other_formulas": [{"formula": "Cm4Si3S12", "space_group": "P2_1/c", "share_of_atoms": 0.482, "formation_energy_eV_per_atom": -1.582, "structure_is_by_analogy": true}, {"formula": "CrCm3S6", "space_group": "Pnnm", "share_of_atoms": 0.435, "formation_energy_eV_per_atom": -1.966, "structure_is_by_analogy": true}, {"formula": "Cm2S3", "space_group": "Pnma", "share_of_atoms": 0.072, "formation_energy_eV_per_atom": -2.266, "structure_is_by_analogy": true}, {"formula": "Si", "share_of_atoms": 0.011}], "energy_above_that_mixture_meV_per_atom": -14}, "structure": {"cell": {"a": 10.046, "c": 5.698}, "sites": [["Cr", "1a", 0, 0, 0.0029], ["Cm", "3d", 0.1259, 0.3562, 0.7311], ["Cm", "3d", 0.3573, 0.2316, 0.2356], ["Si", "1b", "1/3", "2/3", 0.1425], ["Si", "1c", "2/3", "1/3", 0.6503], ["S", "1b", "1/3", "2/3", 0.5101], ["S", "1c", "2/3", "1/3", 0.0176], ["S", "3d", 0.0851, 0.245, 0.2408], ["S", "3d", 0.1098, 0.5867, 0.9991], ["S", "3d", 0.2447, 0.1569, 0.7655], ["S", "3d", 0.5223, 0.1101, 0.5057]], "relaxed_in": "r²SCAN", "before_relaxation": {"source": "a guess, made by putting other elements into another crystal's structure, with its cell estimated from like compounds, by learned potentials and a fit to DFT's volumes", "space_group": "P3", "cell": {"a": 10.067, "c": 5.66}, "sites": [["Cr", "1a", 0, 0, 0], ["Cm", "3d", 0.124, 0.3561, 0.7333], ["Cm", "3d", 0.3576, 0.2337, 0.2329], ["Si", "1b", "1/3", "2/3", 0.1437], ["Si", "1c", "2/3", "1/3", 0.6503], ["S", "1b", "1/3", "2/3", 0.5147], ["S", "1c", "2/3", "1/3", 0.0212], ["S", "3d", 0.0808, 0.2394, 0.228], ["S", "3d", 0.1097, 0.5881, 0.9989], ["S", "3d", 0.238, 0.1541, 0.7656], ["S", "3d", 0.5199, 0.1099, 0.5048]]}}, "notes_on_the_results": {"notes": ["Through its 6 S, Cr shares faces with 6 Cm, and corners with 6 Cm. Through its 8 S, each Cm shares faces with 1 Cr and 2 Cm, edges with 4 Cm and 1 Si, and corners with 1 Cr, 6 Cm and 2 Si. Through its 4 S, each Si shares edges with 3 Cm, and corners with 6 Cm.", "The formation energy is relative to antiferromagnetic bcc Cr, antiferromagnetic distorted double hcp Cm, diamond Si and orthorhombic S₈.", "The relaxed crystal is itself among the listed phases, one built by analogy with a form of La₆CrSi₂S₁₄.", "In its magnetic order, a distortion strains the crystal by up to 0.7% and shifts atoms by up to 0.08 Å, which is averaged out in the structure that is given. Before that averaging, Cr has 6 S at 2.46 to 2.61 Å; 1/3 of Cm1 has 8 S at 2.77 to 3.09 Å, 1/3 has 8 S at 2.77 to 3.04 Å and 1/3 has 8 S at 2.79 to 3.07 Å; 1/3 of Cm2 has 8 S at 2.78 to 3.21 Å, 1/3 has 8 S at 2.78 to 3.16 Å and 1/3 has 8 S at 2.79 to 3.16 Å.", "Spin–orbit coupling changes the gap by at most a third, and on average narrows the direct gaps by under a third of the least one, so the bands are taken not to be inverted by it. Its band edges weren't searched for again with spin–orbit coupling, so its gap with that may be too wide.", "Without a U, the gap in r²SCAN of a compound with moments on an open d shell can be several times too narrow."]}, "run_times": {"relaxation_and_ground_state": ["r²SCAN single point (23 atoms, 24 k-points, spin-polarised): 6.2 min on 4 vCPUs (Intel Xeon).", "r²SCAN single point, 40 runs (spin-polarised): from 79 s (23 atoms, 112 k-points, light settings) to 25 min (46 atoms, 64 k-points) on 16 vCPUs, summing to 4.0 h.", "r²SCAN relaxation, 5 runs (spin-polarised): from 8.2 min (23 atoms, 112 k-points, 7 steps) to 35 min (46 atoms, 3×3×3 k-mesh, 6 steps) on 16 vCPUs (Intel Xeon), summing to 87 min.", "r²SCAN single point with band energies, 3 runs (46 atoms, spin-polarised): from 15 min (3×3×3 k-mesh, bands at 13 k-points) to 61 min (64 k-points, bands at 67 k-points) on 16 vCPUs (Intel Xeon), summing to 1.8 h.", "r²SCAN+SOC single point with band energies (46 atoms, 3×3×3 k-mesh, bands at 13 k-points): 4.3 h on 16 vCPUs (Intel Xeon).", "Together these used 186 vCPU-hours."]}}